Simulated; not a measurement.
{"formula": "ZrVGa", "space_group": "Pnma", "property": "magnetic ground state among collinear orders", "method": {"name": "r²SCAN", "program": "dft", "known_error": "On metals of V to Ni other than oxides and halides in our tests, it told rightly whether a magnet has a net moment or is an antiferromagnet in 82 of 96, made strong magnets' net moments 14% too large on average, and gave moments to 13 of 22 that have no magnetic order. Its competing phases and elements may have used any of our builds. Put on one zero, their energies agreed within 0.13 meV per atom in nine of ten, but about one magnetic run in fifty ended in another state."}, "notes": ["The moments are spins alone, and a site's is that within a sphere whose radius is about 0.4 of its atom's shortest bond.", "Plain r²SCAN's moments in the antiferromagnetic metals that we tested were about right where the measured ones are large, but 1 to 2 μB too high where those are about 2 μB or less. Plain r²SCAN also gives moments, small or large, to many metals that have no magnetic order.", "r²SCAN's large moments on V made several metals' volumes over 5% too large in our tests."], "caution": "Some of these results are doubtful; see the notes after them.", "values": {"magnetic_order": "antiferromagnetic", "kind_of_order_is_decided_in_this_method": true, "net_moment_μB_per_formula_unit": 0.0, "site_moments_μB": {"Zr": [0.04, -0.04], "V": [1.65, -1.65], "Ga": [0.03, -0.03]}, "list_of_orders": [{"order": "the ground state's order (spins opposed in half of the V–V pairs at 2.71 Å, none at 4.69 Å and none at 6.30 Å)", "energy_meV_per_magnetic_atom": -62}, {"order": "spins opposed in all of the V–V pairs at 2.71 Å, all at 4.69 Å and all at 6.30 Å", "energy_meV_per_magnetic_atom": -50}, {"order": "spins opposed in half of the V–V pairs at 2.71 Å, half at 4.69 Å and half at 6.30 Å", "energy_meV_per_magnetic_atom": -49}, {"order": "spins opposed in half of the V–V pairs at 2.71 Å, none at 4.69 Å and all at 6.30 Å", "energy_meV_per_magnetic_atom": -48}, {"order": "parallel spins", "energy_meV_per_magnetic_atom": 0}]}, "structure": {"cell": {"a": 7.026, "b": 3.596, "c": 8.365}, "sites": [["Zr", "4c", 0.051, 0.25, 0.1679], ["V", "4c", 0.1215, 0.25, 0.5648], ["Ga", "4c", 0.2515, 0.25, 0.867]], "relaxed_in": "r²SCAN", "starting_structure": "a calculated one from the Alexandria database"}, "ground_state": {"method": "r²SCAN", "program": "dft", "energy_above_hull_meV_per_atom": 28}, "notes_on_the_results": {"notes": ["By their coarse meshes of k-points, the list's energies can be several meV off.", "Spins are opposed in half of the V–V pairs at 2.71 Å and in all at 3.60 Å. The spins form (010) layers 1.8 Å apart, two up and two down.", "This is the lowest state found from 13 collinear starts. The list's distances and energies, per V, are from rougher runs with fewer k-points, on the structure relaxed from parallel spins. With the two compared states relaxed and with the full k-points, this state lies 69 meV per V below parallel spins. The list leaves out further states, from −36 up.", "In its magnetic order, a distortion strains the crystal by up to 0.2% and shifts atoms by up to 0.01 Å, which is averaged out in the structure that is given."]}}